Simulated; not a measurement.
{"series": "Ions by the loss of dmpd from Ru(dmpd)X, in the gas", "what_changes": "the ligand X", "about": "These values are gathered from the members' own records, and the series may have further members that aren't given here. A pair of members is compared in the methods that have both. The methods disagree on it if two put it in opposite orders, each by more than any stated margin, and it's otherwise too close to tell if one is within that margin. Signs are counted likewise. A percentage is null where the mean size is within the margin. Agreement between methods doesn't show that they're right.", "quantities": [{"quantity": "the threshold at 0 K of dissociative ionisation, in eV", "methods_and_checks": ["A threshold is the least energy that an electron has to bring for the parts at rest, with no barrier or resonance calculated, and a negative one means that the step gives out energy. Single points in PySCF, in a triple-zeta basis with diffuse functions (quadruple zeta for CCSD(T)), on ωB97X-D3(BJ) structures, with a shared spin–orbit shift and, unless the value is vertical, zero-point energy. A member may never have been made. Each ion has the lowest form that any start reached. Other isomers weren't searched for, and may lie lower. The check that follows covers only the members that are marked as within it. On 16 measured thresholds of dissociative ionisation (of halomethanes, three hydrides and three carbonyls), ωB97M-V is off by a mean of 0.25 eV (2.1%), which passes the limit of 3% that was set beforehand, as do its trends."], "members": [{"member": "e⁻ + RuCp(dmpd) → RuCp⁺ + dmpd + 2 e⁻ (X = Cp)", "note": "In the reference determinant of B2GP-PLYP-D3(BJ), dmpd is a mixture of spins (⟨S²⟩ is 0.94, against 0.75 for a pure doublet), which makes B2GP-PLYP-D3(BJ) less sure.", "ωB97M-V": 10.8, "PBE0-D3(BJ)": 10.78, "r²SCAN-D4": 10.82, "B2GP-PLYP-D3(BJ)": 11.27}, {"member": "e⁻ + Ru(MeCp)(dmpd) → Ru(MeCp)⁺ + dmpd + 2 e⁻ (X = MeCp, methylcyclopentadienyl)", "note": "In the reference determinant of B2GP-PLYP-D3(BJ), dmpd is a mixture of spins (⟨S²⟩ is 0.94, against 0.75 for a pure doublet), which makes B2GP-PLYP-D3(BJ) less sure.", "ωB97M-V": 10.68, "PBE0-D3(BJ)": 10.61, "r²SCAN-D4": 10.63, "B2GP-PLYP-D3(BJ)": 11.11}, {"member": "e⁻ + Ru(EtCp)(dmpd) → Ru(EtCp)⁺ + dmpd + 2 e⁻ (X = EtCp, ethylcyclopentadienyl)", "note": "In the reference determinant of B2GP-PLYP-D3(BJ), dmpd is a mixture of spins (⟨S²⟩ is 0.94, against 0.75 for a pure doublet), which makes B2GP-PLYP-D3(BJ) less sure.", "ωB97M-V": 10.68, "PBE0-D3(BJ)": 10.61, "r²SCAN-D4": 10.62, "B2GP-PLYP-D3(BJ)": 11.11}, {"member": "e⁻ + Ru(dmpd)2 → Ru(dmpd)⁺ + dmpd + 2 e⁻ (X = dmpd, 2,4-dimethylpentadienyl)", "note": "In the reference determinant of B2GP-PLYP-D3(BJ), dmpd is a mixture of spins (⟨S²⟩ is 0.94, against 0.75 for a pure doublet), which makes B2GP-PLYP-D3(BJ) less sure.", "ωB97M-V": 10.32, "PBE0-D3(BJ)": 10.14, "r²SCAN-D4": 10.12, "B2GP-PLYP-D3(BJ)": 10.75}], "agreement": {"margin": 0.05, "all methods": {"on_each_member's_sign": {"agree": 4, "disagree": 0}, "on_each_pair's_order": {"agree": 5, "disagree": 0, "too_close_to_tell": 1}}, "PBE0-D3(BJ) against ωB97M-V": {"on_each_member's_sign": {"agree": 4, "disagree": 0}, "on_each_pair's_order": {"agree": 5, "disagree": 0, "too_close_to_tell": 1}, "mean_difference": -0.085, "mean_absolute_difference_as_percent_of_the_mean_size": 0.8, "mean_absolute_difference_in_changes_between_members_as_percent_of_their_mean_size": 33.3}, "r²SCAN-D4 against ωB97M-V": {"on_each_member's_sign": {"agree": 4, "disagree": 0}, "on_each_pair's_order": {"agree": 5, "disagree": 0, "too_close_to_tell": 1}, "mean_difference": -0.0725, "mean_absolute_difference_as_percent_of_the_mean_size": 0.8, "mean_absolute_difference_in_changes_between_members_as_percent_of_their_mean_size": 46.5}, "B2GP-PLYP-D3(BJ) against ωB97M-V": {"on_each_member's_sign": {"agree": 4, "disagree": 0}, "on_each_pair's_order": {"agree": 5, "disagree": 0, "too_close_to_tell": 1}, "mean_difference": 0.44, "mean_absolute_difference_as_percent_of_the_mean_size": 4.1, "mean_absolute_difference_in_changes_between_members_as_percent_of_their_mean_size": 8.3}}}, {"quantity": "the threshold at 0 K of dissociative attachment, with the electron on what remains, in eV", "methods_and_checks": ["A threshold is the least energy that an electron has to bring for the parts at rest, with no barrier or resonance calculated, and a negative one means that the step gives out energy. Single points in PySCF, in a triple-zeta basis with diffuse functions (quadruple zeta for CCSD(T)), on ωB97X-D3(BJ) structures, with a shared spin–orbit shift and, unless the value is vertical, zero-point energy. A member may never have been made. Each ion has the lowest form that any start reached. Other isomers weren't searched for, and may lie lower. Thresholds of attachment aren't checked against measurements."], "members": [{"member": "e⁻ + RuCp(dmpd) → RuCp⁻ + dmpd (X = Cp)", "note": "The methods disagree on the spin of RuCp⁻: in CCSD(T) the triplet, at the neutral's structure, is 0.06 eV below the relaxed quintet that is given, in electronic energy. The methods disagree on the spin of RuCp⁻: the triplet is lower in B2GP-PLYP-D3(BJ), by up to 0.09 eV. The relaxed RuCp⁻ is taken as the quintet in every method. The double hybrid lies 0.69 eV outside the other functionals' range for this value. Either side may be wrong, as where one determinant describes a species badly. Its own record has more doubts.", "ωB97M-V": 4.59, "PBE0-D3(BJ)": 4.5, "r²SCAN-D4": 4.38, "B2GP-PLYP-D3(BJ)": 5.28}, {"member": "e⁻ + Ru(MeCp)(dmpd) → Ru(MeCp)⁻ + dmpd (X = MeCp, methylcyclopentadienyl)", "note": "The methods disagree on the spin of Ru(MeCp)⁻: the quintet is lower in ωB97M-V, by up to 0.05 eV. The relaxed Ru(MeCp)⁻ is taken as the triplet in every method. In the reference determinant of B2GP-PLYP-D3(BJ), dmpd is a mixture of spins (⟨S²⟩ is 0.94, against 0.75 for a pure doublet), which makes B2GP-PLYP-D3(BJ) less sure.", "ωB97M-V": 4.76, "PBE0-D3(BJ)": 4.58, "r²SCAN-D4": 4.44, "B2GP-PLYP-D3(BJ)": 5.2}, {"member": "e⁻ + Ru(EtCp)(dmpd) → Ru(EtCp)⁻ + dmpd (X = EtCp, ethylcyclopentadienyl)", "note": "The methods disagree on the spin of Ru(EtCp)⁻: the quintet is lower in ωB97M-V, by up to 0.06 eV. The relaxed Ru(EtCp)⁻ is taken as the triplet in every method. In the reference determinant of B2GP-PLYP-D3(BJ), dmpd is a mixture of spins (⟨S²⟩ is 0.94, against 0.75 for a pure doublet), which makes B2GP-PLYP-D3(BJ) less sure.", "ωB97M-V": 4.78, "PBE0-D3(BJ)": 4.59, "r²SCAN-D4": 4.44, "B2GP-PLYP-D3(BJ)": 5.22}, {"member": "e⁻ + Ru(dmpd)2 → Ru(dmpd)⁻ + dmpd (X = dmpd, 2,4-dimethylpentadienyl)", "note": "In the reference determinant of B2GP-PLYP-D3(BJ), dmpd is a mixture of spins (⟨S²⟩ is 0.94, against 0.75 for a pure doublet), which makes B2GP-PLYP-D3(BJ) less sure.", "ωB97M-V": 4.25, "PBE0-D3(BJ)": 4.02, "r²SCAN-D4": 3.86, "B2GP-PLYP-D3(BJ)": 4.68}], "agreement": {"margin": 0.05, "all methods": {"on_each_member's_sign": {"agree": 4, "disagree": 0}, "on_each_pair's_order": {"agree": 3, "disagree": 2, "too_close_to_tell": 1}}, "PBE0-D3(BJ) against ωB97M-V": {"on_each_member's_sign": {"agree": 4, "disagree": 0}, "on_each_pair's_order": {"agree": 5, "disagree": 0, "too_close_to_tell": 1}, "mean_difference": -0.173, "mean_absolute_difference_as_percent_of_the_mean_size": 3.8, "mean_absolute_difference_in_changes_between_members_as_percent_of_their_mean_size": 24.4}, "r²SCAN-D4 against ωB97M-V": {"on_each_member's_sign": {"agree": 4, "disagree": 0}, "on_each_pair's_order": {"agree": 5, "disagree": 0, "too_close_to_tell": 1}, "mean_difference": -0.315, "mean_absolute_difference_as_percent_of_the_mean_size": 6.9, "mean_absolute_difference_in_changes_between_members_as_percent_of_their_mean_size": 31.8}, "B2GP-PLYP-D3(BJ) against ωB97M-V": {"on_each_member's_sign": {"agree": 4, "disagree": 0}, "on_each_pair's_order": {"agree": 3, "disagree": 2, "too_close_to_tell": 1}, "mean_difference": 0.5, "mean_absolute_difference_as_percent_of_the_mean_size": 10.9, "mean_absolute_difference_in_changes_between_members_as_percent_of_their_mean_size": 44.3}}}]}